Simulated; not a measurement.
{"film": "amorphous In–Ga–Zn oxide (In:Ga:Zn = 4:2:3)", "defect": "one added H", "method": "Plane-wave PAW DFT in VASP 6.6.1, with the potentials In_d, Ga_d_GW, Zn, O and H, at 450 eV, in a periodic amorphous cell of about 72 metal atoms, made self-consistent at the one k-point (¼, ¼, ¼). Each run begins with a rough one in PBEsol, which in a charged cell gives a BRMIX warning, as it starts from neutral atoms. Every run is a single point at a structure that r²SCAN relaxed in our DFT code, in a cell that a learned potential had quenched. A defect's structure is a minimum from a search about one site. It needn't be the lowest there, nor its charge the stable one. The cell has one defect for about 100 O, and a uniform background cancels any charge. Its O are matched to the perfect film's by the least movement, which also names any vacant site, and a distance from the defect is from the nearest of that site and its H. r²SCAN and LAK are meta-GGAs, and HSE06 is a screened hybrid. A quadrupole coupling, as NMR sees it, is C_Q = eQV_zz/h, where V_zz is the largest principal value in size of the electric field gradient at the nucleus, with the atoms at rest and no spin. η is that tensor's asymmetry, from 0 to 1, and near 1 the sign of C_Q means little. Q is 2.85783 for ²H, −25.58 for ¹⁷O, 772 for ¹¹⁵In, 107 for ⁷¹Ga and 122 for ⁶⁷Zn, in mb (Pyykkö, Mol. Phys. 116, 1328, 2018), the last good to 8%. The cores are frozen, so their polarisation is left out. The atoms described are any H, any hydroxyl's O, the nearest metal to any H on metal and, where electrons are trapped, the nearby metal or pair of metals whose spheres gain most s electrons in r²SCAN. Beside an H, those must also match the metals that hold the electrons in our DFT code. If that leaves no O or no metal, the most changed one is added, which is that within 4 Å whose 1s level the defect moves most, up or down. In, Ga and Zn count as bonded to O within 2.65, 2.35 and 2.5 Å, and to H within 2.45, 2.2 and 2.25, and H to O within 1.3.", "film's_making": "The film is modelled by 6 cubic, periodic and stoichiometric cells of 168 atoms, with no surface and no hydrogen of their own. A learned potential cooled each from a melt, at 10 K/ps from 1,900 to 700 K, at no pressure. 2 more of this film's cells were dropped for beginning to crystallise. r²SCAN relaxed the cells to zero pressure, though a cube keeps a shear stress of about 1 GPa, and aged them: it put a vacancy (neutral, and +2) or a proton at each O, or a hydride beside each metal atom, relaxed, undid that and relaxed again, and kept any form that was over 0.04 eV lower with no O–O or metal–metal bond. A wider search can still find lower ones. A sputtered or ALD film isn't made so, and its structure may differ.", "known_errors": "Against PySCF's r²SCAN with all electrons in 11 small molecules, the gradients at In, Ga and Zn were on average 10 to 12% too small with the usual potentials, and 2 to 4% with semicore ones, which free the next s and p shells. With either they were about 4% too small at O, and 3% too large at H. In four cells of amorphous InGaZnO₄, semicore potentials raised In's by 10%, Ga's by 9% and Zn's by 4%. No value here is corrected for that. In five defects' cells with the usual potentials, a cutoff of 600 eV or four k-points moved an element's in r²SCAN by under 1% on average. No larger cell was tried, and no second code has repeated a film.", "lab_check": "Against seven measured couplings of Zn, Ga and O in crystalline oxides and hydroxides, r²SCAN's median miss was 20%, which misses our bar of 15%, LAK's 20% and HSE06's 18%. r²SCAN's were 20 to 26% too small at three Ga, 43% at the one Zn, and up to 17% too large at three O. With semicore potentials, which we tried afterwards, its median miss was 18%. We found none at In or H, or in a film.", "series": "Quadrupole couplings: added H atoms in amorphous In–Ga–Zn oxide (In:Ga:Zn = 4:2:3)", "cell": {"name": "cell 5, site 72", "atoms_with_no_defect": "In32 Ga16 Zn24 O96", "side_Å": 12.91, "film's_density_g/cm³": 6.04}, "charge": "+1", "hydrogen_is": "a hydroxyl", "atoms_within_4_Å_of_the_defect_or_described_below,_by_their_numbers_in_this_cell,_xyz_in_Å": "H 168: 0.00 0.00 0.00; O 84: -0.23 -0.80 -0.50; O 91: 1.09 1.03 1.14; Zn 61: -0.46 2.22 0.71; In 26: 2.20 -0.71 0.67; O 116: -1.85 -0.19 1.83; In 11: -2.52 -0.97 -0.05; In 4: -0.54 -0.76 -2.65; O 121: 0.93 -2.07 1.78; O 128: -2.31 0.21 -1.90; In 12: 0.33 -3.02 -0.04; O 80: 0.76 0.69 -3.00; O 82: 3.15 0.59 -0.67; O 167: 0.65 3.14 -0.71; O 152: -2.19 2.57 0.06; In 18: -0.66 -1.49 2.98; O 72: -1.73 -2.95 0.33; O 129: 2.41 -2.42 -0.71; In 23: 2.50 2.50 0.02; Ga 46: -2.40 2.07 -1.68; O 117: -0.05 -2.86 -2.22; In 7: 1.43 1.66 3.16; O 110: -0.23 2.94 2.57", "nuclei": [{"nucleus": "²H of atom 168", "is": "a hydroxyl's H", "neighbours_(and_how_many_O_each_metal_has)": "nearest O at 0.974 and 1.89 Å; its O has In at 2.17 Å (5 O), In at 2.32 Å (6 O), In at 2.34 Å (6 O)", "C_Q_MHz": {"r²SCAN": 0.264, "LAK": 0.263, "HSE06": 0.266}, "η": {"r²SCAN": 0.07, "LAK": 0.08, "HSE06": 0.07}}, {"nucleus": "¹⁷O of atom 84", "is": "a hydroxyl's O", "neighbours_(and_how_many_O_each_metal_has)": "In at 2.17 Å (5 O), In at 2.32 Å (6 O), In at 2.34 Å (6 O); H at 0.974 Å", "from_the_defect_Å": 0.97, "in_the_perfect_film": "In at 2.09 Å (5 O), In at 2.21 Å (6 O), In at 2.27 Å (6 O), In at 2.28 Å (6 O)", "moved_from_there_Å": 0.15, "in_the_perfect_film_in_r²SCAN": {"C_Q_MHz": -2.54, "η": 0.64}, "C_Q_MHz": {"r²SCAN": -6.42, "LAK": -6.66, "HSE06": -6.45}, "η": {"r²SCAN": 0.23, "LAK": 0.21, "HSE06": 0.24}}, {"nucleus": "¹¹⁵In of atom 26", "is": "the most changed metal within 4 Å", "neighbours": "O at 2.09, 2.09, 2.12, 2.17 and 2.20 Å; nearest metal In at 3.05 Å", "from_the_defect_Å": 2.41, "in_the_perfect_film": "O at 2.09, 2.11, 2.17, 2.22, 2.25 and 2.28 Å; nearest metal In at 2.93 Å", "moved_from_there_Å": 0.34, "in_the_perfect_film_in_r²SCAN": {"C_Q_MHz": 171, "η": 0.33}, "C_Q_MHz": {"r²SCAN": 259, "LAK": 257, "HSE06": 272}, "η": {"r²SCAN": 0.27, "LAK": 0.27, "HSE06": 0.28}}], "other_atoms_within_4_Å": {"columns": "the atom (and its neighbours), its distance from the defect in Å, C_Q in MHz in the perfect film in r²SCAN, the same here in r²SCAN, LAK and HSE06, and η here in r²SCAN", "rows": ["O 91 (In3Zn) 1.89 -1.45 -2.24 -2.17 -2.23 0.89", "Zn 61 (4 O) 2.37 -32.4 28.3 28.8 28.7 0.83", "O 116 (In2Ga) 2.60 3.78 3.97 3.70 4.17 0.22", "In 11 (6 O) 2.70 -168 -197 -196 -208 0.95", "In 4 (5 O) 2.81 -224 -247 -245 -265 0.17", "O 121 (In3) 2.89 -3.19 3.91 3.58 4.10 0.85", "O 128 (In2GaZn) 3.00 -3.09 -3.10 -2.95 -3.18 0.49", "In 12 (6 O) 3.03 -143 -137 -135 -144 0.94", "O 80 (In2Zn) 3.17 -5.43 -5.40 -5.05 -5.73 0.80", "O 82 (In2Zn) 3.27 5.03 4.85 4.42 5.14 0.37", "O 167 (In2Zn2) 3.29 -1.82 -1.82 -1.72 -1.96 0.45", "O 152 (GaZn2) 3.38 5.03 4.77 4.54 4.87 0.23", "In 18 (5 O) 3.39 -105 -96 -95 -101 0.86", "O 72 (In3) 3.43 4.44 4.81 4.49 5.06 0.33", "O 129 (In3Zn) 3.49 3.11 3.21 3.05 3.39 0.20", "In 23 (6 O) 3.53 -157 -173 -172 -184 0.64", "Ga 46 (4 O) 3.59 -9.0 -9.3 -9.2 -9.9 0.56", "O 117 (In2GaZn) 3.61 2.49 2.51 2.39 2.62 0.61", "In 7 (6 O) 3.84 -230 -158 -156 -168 0.79", "O 110 (InGaZn2) 3.91 -2.82 -2.76 -2.69 -2.84 0.39"]}, "run_times": ["r²SCAN ground state, with core levels and field gradients, in VASP, 2 runs (168 to 169 atoms): 600 to 657 s each on 16 vCPUs (AMD EPYC, Intel Xeon).", "LAK ground state, with core levels and field gradients, in VASP (169 atoms): 1,053 s on 16 vCPUs (AMD EPYC).", "HSE06 ground state, with core levels and field gradients, in VASP (169 atoms): 4,531 s on 16 vCPUs (AMD EPYC)."]}